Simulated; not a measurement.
{"formula": "Ca3NbN3", "space_group": "Cmcm", "property": "pair of antisites", "of": {"defect": "Ca and Nb on each other's sites", "charge": 0}, "method": {"name": "r²SCAN supercell, relaxed in a fixed cell", "program": "dft", "known_error": "It wasn't checked against measurement; in our tests larger cells changed it by up to 0.52 eV, and may change it by more where the two atoms aren't neighbours or leave their sites."}, "notes": ["Two nearby atoms of unlike elements, from among Ca and Nb, were exchanged in a supercell of 84 atoms that repeats every 10.3 Å, and all atoms were relaxed in the fixed cell.", "Only the neutral defect was calculated, though in a crystal with a gap a charged one may cost less.", "An element's sites are numbered in the order in which the structure lists them."], "values": {"energy_to_exchange_two_nearby_atoms_eV": 3.05}, "structure": {"cell": {"a": 8.756, "b": 10.628, "c": 5.134}, "sites": [["Ca", "4c", 0, 0.107, 0.25], ["Ca", "8g", 0.2201, 0.3885, 0.25], ["Nb", "4c", 0, 0.6915, 0.25], ["N", "4c", 0, 0.8739, 0.25], ["N", "8g", 0.2033, 0.6175, 0.25]], "relaxed_in": "r²SCAN", "starting_structure": "a calculated one from the Open Quantum Materials Database"}, "ground_state": {"method": "r²SCAN", "program": "dft", "energy_above_hull_meV_per_atom": 5, "magnetic_order": "none"}, "notes_on_the_results": {"notes": ["The cheapest pair is Ca2–Nb (3.32 Å), whose exchange takes 3.05 eV.", "The mean distance to the atoms that were nearest to each site goes from 2.51 to 2.10 Å with Nb on Ca2's site (4 N, which end at 1.89 to 2.38 Å) and from 1.94 to 2.28 Å with Ca on Nb's site (3 N). The distances that shorten by 0.4 Å or more, to under 3.6 Å, are 1 N–Nb from 2.57 to 1.89 Å, 1 N–Nb from 2.44 to 1.97 Å, 2 N–N from 3.62 to 2.93 Å and 2 N–N from 3.62 to 3.18 Å. One N atom moves by 0.8 Å.", "The crystal's gap in r²SCAN is 0.90 eV, and the swap leaves 2.0 electrons in it, about 0.3 eV above the valence band.", "A learned potential (PET-OMat) gave DFT its first guesses, and found no other low minimum by pushing the atoms around this pair, leaving aside any in which it goes back. Also relaxed: Ca2–Nb (3.22 Å) from a pushed guess, 0.07 eV higher; Ca2–Nb (3.22 Å) from its first guess, 0.28 eV higher. A further pair was relaxed only with that potential, which can't rule out Ca1–Nb (3.34 Å).", "The remaining notes are on the crystal's structure and ground state.", "At its size, the gap in r²SCAN is typically 20 to 40% too narrow, by our tests, and can be under half the real one."]}, "run_times": {"this_property": ["The learned potential PET-OMat, relaxations of a supercell with an antisite pair (84 atoms, 3 defect positions): 60 s on 16 vCPUs (AMD EPYC).", "r²SCAN relaxation in a fixed cell, 8 runs (84 atoms, 15 k-points): from 63 s (5 steps) to 10 min (spin-polarised, 7 steps) on 16 vCPUs, summing to 23 min.", "r²SCAN single point, 10 runs (84 atoms, spin-polarised): from 63 s (15 k-points) to 9.4 min (36 k-points) on 16 vCPUs, summing to 34 min.", "r²SCAN single point, 2 runs (14 atoms): 6 s (90 k-points) and 10 s (216 k-points) on 4 vCPUs (AMD EPYC).", "Together these used 15 vCPU-hours.", "Its runs, timed or not, include those on the perfect crystal."]}}